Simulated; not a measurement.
{"formula": "CuSbOSe", "space_group": "Aem2", "property": "surface energy and band edges", "of": {"face": "(2 1 1)", "terminations": ["CuO, with Se at 0.38 Å beneath it as cut", "CuO, with Sb at 0.40 Å beneath it as cut"]}, "method": {"name": "r²SCAN on a slab", "program": "dft"}, "notes": ["The slab's two sides differ, so its energy and stress are their means, and any pair of numbers is in the order of the terminations.", "The slab is bare and stoichiometric. A learned potential (PET-OMat) chose its cut.", "The values leave out spin–orbit coupling.", "The remaining notes are on the crystal's structure and ground state.", "r²SCAN puts Cu's and Ag's filled d levels too high, so such a compound's gap is typically 0.6 to 1.1 eV too narrow, and can close."], "caution": "Some of these results are doubtful; see the notes after them.", "values": {"mean_surface_energy_J_per_m2": null, "ionisation_energy_eV": null, "electron_affinity_eV": null}, "structure": {"cell": {"a": 8.858, "b": 5.559, "c": 5.834}, "sites": [["Cu", "4a", 0, 0, 0], ["Sb", "4c", 0.3662, 0.25, 0.1527], ["O", "4b", 0.5, 0, 0.5019], ["Se", "4c", 0.1693, 0.25, 0.7833]], "relaxed_in": "r²SCAN", "starting_structure": "a calculated one from the Open Quantum Materials Database", "slab": {"atoms": 48, "thickness_A": 17.9, "surface_cell": {"a": 4.03, "b": 11.97, "gamma": 88.1}}}, "ground_state": {"method": "r²SCAN", "program": "dft", "energy_above_hull_meV_per_atom": 73, "magnetic_order": "none"}, "notes_on_the_results": {"notes": ["As cut, the slab has an electric field inside, from a polar cut or from charge that passes between its sides, and it wasn't relaxed. Another termination of this face needn't have one. Such a field tilts a slab's levels, and makes its energy depend on its thickness. So its figures are unreliable, and none is given as a value.", "The cut breaks 4.1 Cu–Se (2.40 to 2.63 Å), 2.1 Sb–O (2.03 Å) and 2.1 Sb–Se (2.77 Å) bonds per nm², besides 4.1 Cu–Cu (2.78 to 2.92 Å), 4.1 Sb–Se (3.37 Å) and 2.1 Sb–O (2.74 Å) contacts, for the two new faces together."], "on_the_method": {"known_error": "None applies, since it gives no value."}}, "run_times": {"this_property": ["The learned potential PET-OMat, first guess at the structure, which DFT may not use (8 atoms): 11 s on 4 vCPUs (AMD EPYC).", "The learned potential PET-OMat, screening and relaxations of candidate slabs, 6 runs (at most 128 atoms): from 76 s (1 face) to 6.5 min (12 faces) on 16 vCPUs, summing to 17 min.", "r²SCAN single point, 26 runs: from 18 s (16 atoms, 144 k-points) to 8.9 min (80 atoms, 42 k-points, cell with vacuum) on 16 vCPUs, summing to 53 min.", "r²SCAN single point, 8 runs: from 20 s (8 atoms, 225 k-points) to 68 s (16 atoms, 120 k-points) on 4 vCPUs (Intel Xeon), summing to 4.5 min.", "r²SCAN relaxation in a fixed cell, 2 runs (12 k-points, cell with vacuum): 47 s (40 atoms, 9 steps) and 1.9 min (64 atoms, 7 steps) on 16 vCPUs.", "r²SCAN single point with band energies (64 atoms, 15 k-points, bands at 18 k-points, cell with vacuum): 2.2 min on 16 vCPUs (AMD EPYC).", "r²SCAN single point with band energies, 2 runs (8 atoms, bands at 1 k-point): 11 s (128 k-points) and 12 s (147 k-points) on 4 vCPUs (Intel Xeon).", "HSE06 single point with band energies (8 atoms, 147 k-points, bands at 4 k-points): 53 s on 16 vCPUs (AMD EPYC).", "HSE06 single point (40 atoms, 6 k-points, cell with vacuum): 94 s on 16 vCPUs (AMD EPYC).", "Together these used 21 vCPU-hours.", "These runs were for 9 cuts of its faces together."]}}